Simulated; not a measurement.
{"formula": "Ir", "space_group": "P6_3/mmc", "property": "optical response and colour of a metal", "method": {"name": "r²SCAN", "program": "dft", "known_error": "In our tests on 21 metals, its reflectance near 633 nm missed the measured one by 4 percentage points in the median, but by 19 to 28 in copper, TiN and AuAl₂, and in an earlier test by 38 in VN."}, "notes": ["The spectrum is that of independent particles, without local fields or spin–orbit coupling. The free electrons' damping isn't calculated, but taken as 0.1 eV. The transitions between bands are smeared by 0.1 eV, and their lifetimes, which would smooth peaks and dips, are left out.", "A reflectance is a flat surface's at normal incidence, and the colour is that of its mirror reflection in daylight. They and ε are means over polarisations. The film is free-standing and has that mean ε, and the sunlight is AM1.5G. The sphere is far smaller than the wavelength, and a value for a range is a mean over photon energy. The dip is the lowest clear local minimum from 390 to 750 nm, and its place is only rough.", "The lowest plasmon is taken as the first energy at which ε₁ rises through zero with an ε₂ under 2, or under 5 if that zero is sharp."], "caution": "The crystal's structure or ground state is in some doubt; see the notes after the results.", "values": {"unscreened_plasma_energy_of_free_electrons_eV": 8.86, "least_unscreened_plasma_energy_over_polarisations_eV": 8.56, "polarisation_of_plasmon_and_onset": "none, as they are those of the mean ε", "lowest_plasmon_eV": null, "interband_onset_eV": null, "reflectance_percent": {"450 nm": 72, "550 nm": 74, "633 nm": 79, "650 nm": 79}, "permittivity_at_633_nm": {"ε1": -33, "ε2": 42}, "dip_in_reflectance": {"wavelength_nm": 480, "reflectance_percent": 71}, "interband_ε2": {"0.5 eV": 94, "0.75 eV": 56, "1 eV": 47, "1.25 eV": 55, "1.5 eV": 59, "2 eV": 37, "3 eV": 18, "5 eV": 8.7}, "plasmonic_quality_−ε1/ε2_at_633_nm": 0.79, "colour_CIELAB": {"L*": 89, "a*": 3, "b*": 2, "C*": 4}, "sunlight_absorbed_by_an_opaque_piece_percent": 23, "daylight_through_a_10_nm_film_percent": 10, "width_of_hyperbolic_range_eV": 0.0, "absorption_of_a_small_sphere_in_water_um2_per_um3": {"400 to 700 nm": 7.0, "700 to 1350 nm": 2.1}, "mean_interband_ε2_from_800_to_2500_nm": 58}, "structure": {"cell": {"a": 2.721, "c": 8.878}, "sites": [["Ir", "2a", 0, 0, 0], ["Ir", "2c", "1/3", "2/3", 0.25]], "relaxed_in": "r²SCAN", "starting_structure": "a calculated one from the Open Quantum Materials Database"}, "ground_state": {"method": "r²SCAN", "program": "dft", "energy_above_hull_meV_per_atom": 40, "magnetic_order": "none"}, "notes_on_the_results": {"notes": ["The free electrons' plasma energy is 8.86 eV (9.0 across c and 8.6 along c). The mean ε₁ first rises through zero at 8.07 eV, but with an ε₂ of 3.3 that is too damped to count as a plasmon. With such a loss a zero counts only if its width is under a fifth of its energy, and this one's width is 6.66 eV. The mean ε has no plasmon up to 24 eV.", "Up to 8 eV, the mean ε₂ of the transitions between bands has a local peak of 60 at 1.4 eV. It is already over 1 at 0.3 eV, the lowest energy that is looked at, so no onset is given.", "At 633 nm, depending on the polarisation, it reflects 78% across c and 80% along c, a contrast of 2 points.", "The absorption of a small sphere of it in water has no strong, clear peak between 0.5 and 5 eV, but rises to 41 μm² per μm³ by 5 eV. The sphere's plasmon needs ε₁ near −3.5 and a small ε₂.", "The remaining notes are on the crystal's structure and ground state.", "Another structure of this formula, a measured one (COD 9008470) in space group Fm-3m, lies 40 meV per atom below the crystal."]}, "run_times": {"this_property": ["r²SCAN single point with independent-particle optics (4 atoms, 1,280 k-points, 39 empty bands, k·p interpolation between the k-points): 5.4 min on 4 vCPUs (AMD EPYC)."]}}